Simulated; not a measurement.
{"formula": "Li3Sr2IrO6", "space_group": "P-1", "property": "relaxed structure and formation energy", "method": {"name": "r²SCAN", "program": "dft", "known_error": "On oxides and halides in our tests, it missed measured formation enthalpies by 0.07 eV per atom and volumes by 1% on average. Its competing phases and elements may have used any of our builds. Put on one zero, their energies agreed within 0.13 meV per atom in nine of ten, but about one magnetic run in fifty ended in another state."}, "notes": ["The values with spin–orbit coupling rest on a further run, with no atom moved and the spins started along c. All the others leave it out.", "The hull is built from a list of measured and predicted phases of these elements, in the same method. Most of those were relaxed by a learned potential and then loosely by DFT, which in a few left the potential's cell as it was.", "In our tests the cohesive energies of 22 transition metals missed by 0.4 eV per atom on average, and a compound carries its elements' errors in proportion.", "A label such as Li1 counts that element's sites, in the structure's order.", "The formation energy is relative to bcc Li, fcc Sr (ferromagnetic in r²SCAN, unlike the real metal; the moments lower that metal by about 8 meV per Sr atom), fcc Ir and O₂ molecules.", "Our list of phases has no other structure of this formula, so none was compared.", "Its gap is called direct or indirect in the zone of the magnetic cell, which is twice as large as the crystal's primitive cell and folds its bands.", "With spin–orbit coupling a gap in r²SCAN is usually too narrow, so it needn't be nearer the real one than the gap without.", "The magnetic orders were compared without spin–orbit coupling, which is strong on Ir, and can change which is lowest.", "r²SCAN can choose the wrong magnetic order, or give one to a crystal that really has none."], "caution": "Some of these results are doubtful; see the notes after them.", "structure": {"cell": {"a": 5.202, "b": 5.629, "c": 6.076, "alpha": 62.53, "beta": 79.98, "gamma": 71.63}, "sites": [["Li", "1a", 0, 0, 0], ["Li", "2i", 0.0041, 0.6075, 0.7888], ["Sr", "2i", 0.4709, 0.8447, 0.3409], ["Ir", "1e", 0.5, 0.5, 0], ["O", "2i", 0.2436, 0.8421, 0.748], ["O", "2i", 0.2659, 0.5444, 0.2713], ["O", "2i", 0.2672, 0.278, 0.9853]], "relaxed_in": "r²SCAN", "before_relaxation": {"source": "a guess, made by putting other elements into a structure that a learned potential had relaxed, and scaling its cell", "space_group": "C2/m", "cell": {"a": 5.592, "b": 9.857, "c": 5.533, "beta": 108.96}, "sites": [["Li", "2a", 0, 0, 0], ["Li", "4g", 0, 0.3574, 0], ["Sr", "4h", 0, 0.1687, 0.5], ["Ir", "2d", 0, 0.5, 0.5], ["O", "4i", 0.284, 0, 0.705], ["O", "8j", 0.2062, 0.3632, 0.7161]]}}, "values": {"formation_energy_eV_per_atom": -2.029, "energy_above_hull_meV_per_atom": 106, "cohesive_energy_eV_per_atom": 4.74, "band_gap_eV": 0.59, "gap_is_direct": false, "least_direct_gap_eV": 0.62, "density_g_per_cm3": 5.37, "volume_Å3_per_atom": 12.48, "magnetic_order": "antiferromagnetic", "kind_of_order_is_decided_in_this_method": false, "net_moment_μB_per_formula_unit": 0.0, "formation_energy_with_spin_orbit_eV_per_atom": -2.037, "band_gap_with_spin_orbit_eV": 0.44, "dimensions_of_bonding": 3, "is_polar": false, "nearest_neighbours_Å": {"Li–O": 1.91, "Ir–O": 1.94, "Sr–O": 2.45}, "neighbours": {"Li1": "6 O (2 at 2.15, 2 at 2.36 and 2 at 2.42 Å) [LiO₆ octahedron, uneven bonds, angles 76 to 104°]", "Li2": "4 O at 1.91 to 2.02 Å [LiO₄, with angles of 88 to 163°]", "Sr": "6 O at 2.45 to 2.59 Å", "Ir": "6 O (2 at 1.94, 2 at 2.03 and 2 at 2.05 Å) [IrO₆ octahedron, angles 86 to 94°]", "O1": "2 Li at 2.00 and 2.15 Å, 1 Ir at 2.05 Å and 2 Sr at 2.47 and 2.54 Å", "O2": "1 Ir at 1.94 Å, 2 Li at 2.02 and 2.42 Å and 2 Sr at 2.47 and 2.59 Å", "O3": "3 Li (1 at 1.91, 1 at 1.96 and 1 at 2.36 Å), 1 Ir at 2.03 Å and 2 Sr at 2.45 and 2.46 Å"}, "shortest_distances_of_other_pairs_Å": {"Li–Li": 2.28, "Li–Ir": 2.83, "Li–Sr": 3.13, "Sr–Sr": 3.25, "Sr–Ir": 3.33}, "lowest_mixture_of_other_formulas": [{"formula": "LiSr3IrO6", "space_group": "C2/c", "share_of_atoms": 0.611, "formation_energy_eV_per_atom": -2.35, "structure_is_from": "the Materials Project"}, {"formula": "Li3IrO4", "space_group": "C2/m", "share_of_atoms": 0.222, "formation_energy_eV_per_atom": -1.658, "structure_is_from": "OQMD"}, {"formula": "Li2O", "space_group": "Fm-3m", "share_of_atoms": 0.167, "formation_energy_eV_per_atom": -1.982, "structure_is_from": "the Materials Project"}], "energy_above_that_mixture_meV_per_atom": 106}, "notes_on_the_results": {"notes": ["DFT reaches this structure both by itself and after a learned potential has taken the relaxation's first steps. No distortion of lower symmetry was looked for, except any that an order of spins or orbitals brings, so the crystal may be unstable against one.", "The crystal's relaxation began in space group C2/m with 12 atoms in the primitive cell, and didn't keep that symmetry.", "Through its 6 O, Li1 shares edges with 4 Li, 4 Sr and 2 Ir, and corners with 4 Sr and 2 Ir. Through its 4 O, Li2 shares edges with 3 Li and 2 Ir, and corners with 8 Sr. Through its 6 O, Sr shares edges with 2 Li, 3 Sr and 3 Ir, and corners with 10 Li. Through its 6 O, Ir shares edges with 6 Li and 6 Sr, and corners with 2 Li.", "The magnetic order is undecided, since the lowest states are too close to rank with confidence.", "The gap depends on the order: in r²SCAN and on the same k-points, another state, with a net moment of 2.0 μB per formula unit, has a gap that is 0.07 eV narrower.", "Without a U, the gap in r²SCAN of a compound with moments on an open d shell can be several times too narrow.", "By the formula's charges, its Ir has four 5d electrons, and in an octahedron spin–orbit coupling usually leaves such an ion with no moment (J = 0). So the real crystal may well have no moments on Ir, and no order of them. In our tests K₂OsBr₆ and Ba₂YIrO₆ kept their moments even with the coupling, though both are really non-magnetic (Warzanowski et al., doi:10.1103/PhysRevB.108.125120, 2023; and Hammerath et al., arXiv:1707.06027, 2017)."]}, "run_times": {"relaxation_and_ground_state": ["The learned potential PET-MAD, first guess at the structure, which DFT may not use (12 atoms): 13 s on 4 vCPUs (AMD EPYC).", "r²SCAN single point, 3 runs (12 atoms): from 18 s (192 k-points, light settings) to 22 s (80 k-points, spin-polarised) on 4 vCPUs (Intel Xeon), summing to 61 s.", "r²SCAN single point, 15 runs (spin-polarised): from 8 s (12 atoms, 192 k-points, light settings) to 95 s (24 atoms, 320 k-points) on 16 vCPUs (Intel Xeon), summing to 6.8 min.", "r²SCAN relaxation, 6 runs (spin-polarised): from 6 s (12 atoms, 5×5×5 k-mesh, 2 steps) to 99 s (24 atoms, 80 k-points, 10 steps) on 16 vCPUs (Intel Xeon), summing to 3.5 min.", "r²SCAN single point with band energies, 3 runs (24 atoms, spin-polarised): from 15 s (40 k-points, bands at 13 k-points) to 2.5 min (320 k-points, bands at 250 k-points) on 16 vCPUs (Intel Xeon), summing to 3.8 min.", "r²SCAN+SOC single point with band energies, 2 runs (24 atoms, 40 k-points): 59 s (bands at 13 k-points) and 67 s (with a search for the band edges over many further k-points) on 16 vCPUs (Intel Xeon).", "Together these used 4.4 vCPU-hours."]}}